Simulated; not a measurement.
{"formula": "V2Ir5Pd", "space_group": "Amm2", "property": "magnetic ground state among collinear orders", "method": {"name": "r²SCAN", "program": "dft", "known_error": "On metals of V to Ni other than oxides and halides in our tests, it told rightly whether a magnet has a net moment or is an antiferromagnet in 82 of 96, made strong magnets' net moments 14% too large on average, and gave moments to 13 of 22 that have no magnetic order. Its competing phases and elements may have used any of our builds. Put on one zero, their energies agreed within 0.13 meV per atom in nine of ten, but about one magnetic run in fifty ended in another state."}, "notes": ["The values leave out spin–orbit coupling."], "values": {"magnetic_order": "none", "kind_of_order_is_decided_in_this_method": true, "net_moment_μB_per_formula_unit": 0.0}, "structure": {"cell": {"a": 4.33, "b": 5.453, "c": 9.38}, "sites": [["V", "2a", 0, 0, 0], ["V", "2b", 0.5, 0, 0.3244], ["Ir", "2a", 0, 0, 0.4939], ["Ir", "4d", 0, 0.2489, 0.2448], ["Ir", "4e", 0.5, 0.2494, 0.077], ["Pd", "2b", 0.5, 0, 0.83]], "relaxed_in": "r²SCAN", "starting_structure": "a calculated one from the Open Quantum Materials Database"}, "ground_state": {"method": "r²SCAN", "program": "dft", "energy_above_hull_meV_per_atom": 56}, "notes_on_the_results": {"notes": ["No lower state came from starting with parallel or opposed spins."]}}